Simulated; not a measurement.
{"molecule": "AuCl3", "what": "The cross section and rate for the ionisation of gold trichloride by electrons, with its polarisability, in the gas", "formula": "AuCl3", "about": "Each species is calculated as one molecule in vacuum, in its lowest form found. Molecules are chosen to fill series, and some have never been made.", "series": ["The ions of MCl3, in the gas", "The ions of AuX3, in the gas", "The ions of AuClₙ, in the gas"], "method": {"structure": "The lowest form found of the neutral, a singlet, from starts that the learned potential OrbMol-v2 proposed. It was relaxed in ωB97X-D3(BJ), in PySCF.", "cross_section": "The binary-encounter-Bethe (BEB) model of Kim and Rudd (Phys. Rev. A 50, 3954), a formula with no fitted constant, on the binding and kinetic energies of Hartree–Fock orbitals from PySCF 2.15.1. Those are in def2-TZVP. The level with the largest share (75%) of the orbital that ωB97X-D3(BJ)'s ion lacks is moved to ωB97M-V's vertical ionisation energy, as is any that lies above that, and the others keep Hartree–Fock's energies, which are often too deep. The rates depend strongly on those levels, so they're rougher than the peak. It's the total over all the ions that a collision gives, but leaves out excitation followed by autoionisation. Orbitals of like energies are listed together. Atoms beyond Ne have that basis uncontracted, and SBKJC core potentials, after Huo and Kim (Chem. Phys. Lett. 319, 576). Ionisation from those cores is left out.", "on_G₀W₀'s_levels": "The same sum, on ωB97X-D3(BJ)'s orbitals in that basis, with their binding energies from PySCF's G₀W₀ (density-fitted, by analytic continuation), and with no level moved. Each estimates a band of the photoelectron spectrum, without spin–orbit coupling, though beyond about 20 eV a real band often breaks up into satellites. Levels that DFT puts deeper than 40 eV only keep DFT's energies, and are marked so. A level's make-up is Löwdin's, in the free atoms' orbitals.", "dipole_and_polarisability": "ωB97M-V without its VV10 term, in PySCF, with all electrons in x2c-TZVPPall and diffuse functions. The polarisability is the electronic part alone, from the dipole in small static fields."}, "checks_against_measurements": ["On 1 measured peak cross section of a transition metal's compound, BEB on Hartree–Fock's levels is off by 0.30 Å² (2.0%), but that is too few to judge. BEB on G₀W₀'s levels is off by 9.7%.", "The rates, and the cross sections away from the peak, aren't checked.", "On 23 measured first photoelectron bands of transition metals' compounds (mostly closed shells), G₀W₀ is off by a mean of 0.25 eV (2.6%) and at most 0.7 eV, which passes the limit of 5% that was set beforehand. Their deeper levels aren't checked.", "On 16 measured polarisabilities (of hydrides, halides, three metallocenes and OsO4), ωB97M-V is off by a mean of 0.31 Å³ (3.6%), which passes the limit of 6% that was set beforehand, as do its trends. It had no case like this one, so this counts as unchecked."], "doubts": ["Some of these results are doubtful; see the notes after them."], "vertical_ionisation_energy_eV": {"ωB97M-V": 11.02, "PBE0-D3(BJ)": 10.69, "r²SCAN-D4": 10.44, "B2GP-PLYP-D3(BJ)": 11.05, "CCSD(T)": 10.94}, "Hartree–Fock_orbitals_[binding_eV,kinetic_eV,electrons]": [[12.1, 28.5, 2], [12.1, 32.5, 2, "moved to the ionisation energy"], [12.6, 30.9, 2], [12.8, 26.8, 2], [13.2, 22.9, 2], [13.6, 26.6, 2], [14.0, 25.7, 2], [14.4, 36.2, 2], [17.4, 46.5, 2], [17.9, 52.6, 2], [18.0, 64.4, 4], [19.2, 61.6, 2], [29.6, 16.0, 4], [30.5, 15.4, 2], [80.3, 68.3, 6], [133.1, 52.5, 2]], "BEB_cross_section_Å²": {"12 eV": 0.101, "15 eV": 1.38, "20 eV": 4.4, "30 eV": 8.81, "50 eV": 12.6, "70 eV": 13.4, "100 eV": 13.2, "200 eV": 10.6, "500 eV": 6.28, "1000 eV": 3.82}, "its_peak": {"eV": 76, "Å²": 13.5}, "BEB_rate_coefficient_for_Maxwellian_electrons_m³_per_s": {"kT = 2 eV": {"value": 1.8e-16, "with_the_methods'_highest_and_lowest_ionisation_energies": [1.8e-16, 2.1e-16]}, "kT = 3 eV": {"value": 1.9e-15, "with_the_methods'_highest_and_lowest_ionisation_energies": [1.9e-15, 2.1e-15]}, "kT = 5 eV": {"value": 1.5e-14, "with_the_methods'_highest_and_lowest_ionisation_energies": [1.5e-14, 1.6e-14]}, "kT = 10 eV": {"value": 8.6e-14, "with_the_methods'_highest_and_lowest_ionisation_energies": [8.6e-14, 8.9e-14]}}, "on_G₀W₀'s_levels": {"G₀W₀_levels_[binding_eV,kinetic_eV,electrons,make-up]": [[11.1, 34.5, 4, "87% Cl 3p"], [11.8, 30.4, 4, "92% Cl 3p"], [12.2, 23.2, 2, "95% Cl 3p"], [12.5, 27.0, 2, "92% Cl 3p"], [13.0, 25.7, 2, "96% Cl 3p"], [13.2, 46.8, 2, "49% Au 5d, 33% Cl 3p"], [15.1, 59.6, 4, "85% Au 5d"], [15.7, 44.8, 2, "47% Au 5d, 43% Cl 3p"], [16.1, 45.0, 2, "50% Au 5d, 40% Cl 3p"], [16.1, 55.8, 2, "81% Au 5d"], [25.0, 16.3, 4, "92% Cl 3s"], [26.1, 15.6, 2, "88% Cl 3s"], [71.2, 68.9, 6, "100% Au 5p", "DFT's"], [120.0, 53.8, 2, "99% Au 5s", "DFT's"]], "BEB_cross_section_Å²": {"12 eV": 0.216, "15 eV": 2.11, "20 eV": 5.85, "30 eV": 10.9, "50 eV": 14.9, "70 eV": 15.7, "100 eV": 15.2, "200 eV": 12.1, "500 eV": 7.09, "1000 eV": 4.3}, "its_peak": {"eV": 73, "Å²": 15.7}, "BEB_rate_coefficient_for_Maxwellian_electrons_m³_per_s": {"kT = 2 eV": 2.8e-16, "kT = 3 eV": 2.8e-15, "kT = 5 eV": 2e-14, "kT = 10 eV": 1.1e-13}, "agreement": "Its first level, at 11.05 eV, is 1% below ωB97M-V's vertical ionisation energy without its spin–orbit shift. Its peak is 16% above that on Hartree–Fock's levels, and its rate at kT = 3 eV is 43% above theirs."}, "in_ωB97M-V": {"dipole_moment_D": 0.56, "mean_polarisability_Å³": 13.0}, "atoms_in_ωB97X-D3(BJ)_Å": "Au 0.000 0.000 0.000; Cl -0.433 1.312 -1.722; Cl -1.985 0.296 0.985; Cl 2.067 -0.536 -0.663", "notes_on_the_results": {"doubts": ["In the reference determinant of B2GP-PLYP-D3(BJ), AuCl3⁺ at the neutral's structure is a mixture of spins (⟨S²⟩ is 1.12, against 0.75 for a pure doublet), which makes B2GP-PLYP-D3(BJ) less sure.", "In PBE0-D3(BJ) and r²SCAN-D4, AuCl3⁺ at the neutral's structure slid away from the electronic state that it started in."]}, "run_times": ["ωB97X-D3(BJ) relaxations of a neutral species, with its vibrations, and its single points in four functionals and with spin–orbit coupling, and its ions at that structure, its Hartree–Fock orbitals and its dipole in small fields, in PySCF (4 atoms): 1,074 s on 4 vCPUs (AMD EPYC).", "a repeat of a neutral's Hartree–Fock orbitals, in PySCF (4 atoms): 15 s on 16 vCPUs (AMD EPYC).", "ωB97X-D3(BJ) single points of a neutral and its cation, with the neutral's Hartree–Fock orbitals and G0W0 levels, in PySCF (4 atoms): 42 s on 4 vCPUs (Intel Xeon)."]}